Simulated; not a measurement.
{"formula": "AuRu2O3F6", "space_group": "Cm", "property": "core-level shift in X-ray photoemission", "of": {"line": "O 1s", "reference": "IrO₂, in space group 136"}, "method": {"name": "r²SCAN without spin–orbit coupling, with a core electron taken out of one atom in a supercell of 48 atoms, and the valence electrons relaxed (ΔSCF). Our own script subtracts the reference crystal's result", "program": "VASP 6.6.1, with our DFT code and pydefect 0.10.1 for a charged supercell's images", "known_error": "Our only tests on magnets were ten lines of Fe, Co, Ni, NiO, Co₃Sn₂S₂, CuBi₂O₄ and VN (to which r²SCAN gives moments), of which divalent Cu's lay 1.5 eV below the measured one, and the others from 0.7 below to 0.4 above, while in ionic oxides without moments most lines were about 1 eV too high."}, "notes": ["The spins were started in the crystal's ferrimagnetic order. The reference, IrO₂, is calculated with no moments allowed, so any shift includes what the moments themselves do.", "The hole leaves the supercell charged. The screening part includes a correction of +0.26 eV for its periodic images, with the electrons' permittivity of 5.9 to 12.5 that our DFT code gives in PBEsol+U.", "Counted from the valence band's top, as the known error's measurements of such crystals are too, a shift tells as much of that top as of the atom's charge. Counted from the Fermi level, as most spectra are, the line would lie higher by up to that top's real distance from the conduction band. The top is r²SCAN's, whose error differs between kinds of state, so a small shift between two crystals with unlike tops may be the functional's.", "The sites of O are numbered as the structure lists them, and a value without a site is the mean over its atoms.", "A positive shift is a higher binding energy than the reference's. The initial-state part is from the level's depth in the ground state, and the screening part is positive where the hole is screened less well than in the reference. Satellites, vibrations and surfaces are left out.", "The level's depth is from the crystal's own cell, and the screening part from two runs of the supercell with the same settings, with the hole and without. There the hole's atom is a species of its own, and the others may have softer PAW files.", "The reference was calculated at its measured structure.", "The remaining notes are on the crystal's structure and ground state.", "The magnetic orders were compared without spin–orbit coupling, which is strong on Ru, and can change which is lowest.", "r²SCAN can choose the wrong magnetic order, or give one to a crystal that really has none."], "caution": "The crystal's structure or ground state is in some doubt; see the notes after the results.", "structure": {"cell": {"a": 9.005, "b": 5.48, "c": 7.48, "beta": 109.15}, "sites": [["Au", "2a", 0, 0, 0], ["Ru", "2a", 0.3281, 0, 0.6588], ["Ru", "2a", 0.5997, 0, 0.4031], ["O", "2a", 0.4209, 0, 0.473], ["O", "4b", 0.1919, 0.25, 0.5664], ["F", "2a", 0.2821, 0, 0.888], ["F", "2a", 0.7653, 0, 0.303], ["F", "4b", 0.4957, 0.2395, 0.7939], ["F", "4b", 0.4966, 0.2423, 0.205]], "relaxed_in": "r²SCAN", "starting_structure": "a calculated one from the Alexandria database"}, "values": {"binding_energy_from_the_valence_band_top_eV": 528.87, "binding_energy_shift_eV": -1.13, "initial_state_part_eV": -1.06, "screening_part_eV": -0.07, "binding_energy_from_the_valence_band_top_by_site_eV": {"O1": 528.69, "O2": 528.95}, "binding_energy_shift_by_site_eV": {"O1": -1.31, "O2": -1.05}, "initial_state_part_by_site_eV": {"O1": -1.17, "O2": -1.01}, "screening_part_by_site_eV": {"O1": -0.14, "O2": -0.04}, "counted_from": "the valence band's top", "reference_counted_from": "the Fermi level"}, "ground_state": {"method": "r²SCAN", "program": "our DFT code", "energy_above_hull_meV_per_atom": 56, "magnetic_order": "ferrimagnetic"}, "notes_on_the_results": {"notes": ["The remaining notes are on the crystal's structure and ground state.", "The crystal's relaxation began in space group C2/m with 12 atoms in the primitive cell, and didn't keep that symmetry.", "Without a U, the gap in r²SCAN of a compound with moments on an open d shell can be several times too narrow."]}, "run_times": {"this_property": ["Our DFT code, PBEsol+U DFPT permittivity and Born charges with their ground state (12 atoms, 192 k-points, further k-points of its own for the field's response, spin-polarised): 78 s on 16 vCPUs (AMD EPYC).", "pydefect, image-charge correction: 2 s on 4 vCPUs (AMD EPYC).", "Its runs, timed or not, include those on its reference."]}}